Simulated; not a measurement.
{"formula": "Sr3Ru2O9", "space_group": "P-1", "property": "Mössbauer parameters", "of": {"nucleus": "99Ru"}, "method": {"name": "r²SCAN", "program": "dft", "known_error": "In our tests its isomer shifts missed 11 measured ones by 0.06 mm/s on average, of a range of 1.9."}, "notes": ["The parameters are for atoms at rest. Velocities are for the γ ray of 89.4 keV. The coupling is eQVzz, for the excited level's tabulated quadrupole moment Q of +231 mb (Stone, IAEA, INDC(NDS)-0833, 2021). A site's number counts its element's sites in the structure's order.", "The hyperfine field rests on the calculated magnetic order, leaves out its orbital and dipolar parts, which can be as large, and isn't given as a value. In our tests on two oxides, with parallel spins, it was 0.9 and 2.9 times the measured one.", "The isomer shift is against Ru metal, from the density at the nucleus by a straight line that is fitted to the measured shifts of 11 sites. Four of those are complex ions, which we calculated in salts of our own choice. We haven't compared this nucleus's calculated couplings with measured ones.", "The gradients are those of the magnetic state, whose order, uneven filling of the orbitals or slight distortion can give a site a gradient or an asymmetry that the structure's symmetry forbids.", "The gradient at Ru depends on how its open d shell is filled, which spin–orbit coupling, left out here, can change. In our tests on four salts of Fe with nearly degenerate d orbitals, the splittings were mostly 1.6 to 3 times too large.", "Where the asymmetry is near 1, the signs and Vzz's axis say little.", "The remaining notes are on the crystal's structure and ground state.", "r²SCAN can choose the wrong magnetic order, or give one to a crystal that really has none."], "caution": "The crystal's structure or ground state is in some doubt; see the notes after the results.", "values": {"sites": {"Ru1": {"isomer_shift_mm_per_s": 0.32, "quadrupole_coupling_mm_per_s": -1.08, "Vzz_1e21_V_per_m2": -14.0, "asymmetry": 0.87, "Vzz_axis": "towards a neighbouring O", "contact_hyperfine_field_T": null}, "Ru2": {"isomer_shift_mm_per_s": 0.32, "quadrupole_coupling_mm_per_s": -1.11, "Vzz_1e21_V_per_m2": -14.3, "asymmetry": 0.83, "Vzz_axis": "towards a neighbouring O", "contact_hyperfine_field_T": null}, "Ru3": {"isomer_shift_mm_per_s": 0.31, "quadrupole_coupling_mm_per_s": 0.86, "Vzz_1e21_V_per_m2": 11.1, "asymmetry": 0.86, "Vzz_axis": "at 49° to its shortest bond (to O)", "contact_hyperfine_field_T": null}, "Ru4": {"isomer_shift_mm_per_s": 0.32, "quadrupole_coupling_mm_per_s": 0.98, "Vzz_1e21_V_per_m2": 12.7, "asymmetry": 0.96, "Vzz_axis": "at 37° to its shortest bond (to O)", "contact_hyperfine_field_T": null}}, "mean_isomer_shift_mm_per_s": 0.32}, "structure": {"cell": {"a": 6.968, "b": 8.149, "c": 14.132, "alpha": 80.15, "beta": 85.49, "gamma": 80.95}, "sites": [["Sr", "2i", 0.0997, 0.2649, 0.1967], ["Sr", "2i", 0.1133, 0.2474, 0.6919], ["Sr", "2i", 0.2527, 0.017, 0.4412], ["Sr", "2i", 0.259, 0.0308, 0.943], ["Sr", "2i", 0.386, 0.5118, 0.3785], ["Sr", "2i", 0.3939, 0.5065, 0.8784], ["Ru", "2i", 0.1411, 0.6515, 0.5816], ["Ru", "2i", 0.143, 0.6554, 0.0782], ["Ru", "2i", 0.3421, 0.8416, 0.1836], ["Ru", "2i", 0.3464, 0.8435, 0.6823], ["O", "2i", 0.0325, 0.7467, 0.472], ["O", "2i", 0.0386, 0.7654, 0.969], ["O", "2i", 0.0399, 0.4487, 0.3424], ["O", "2i", 0.0597, 0.8574, 0.1423], ["O", "2i", 0.0637, 0.8703, 0.6387], ["O", "2i", 0.0681, 0.4418, 0.8677], ["O", "2i", 0.2599, 0.8525, 0.3063], ["O", "2i", 0.2654, 0.8806, 0.8001], ["O", "2i", 0.2767, 0.4479, 0.5521], ["O", "2i", 0.283, 0.4567, 0.0572], ["O", "2i", 0.2901, 0.6061, 0.2044], ["O", "2i", 0.2982, 0.6108, 0.7082], ["O", "2i", 0.3594, 0.0481, 0.1173], ["O", "2i", 0.3768, 0.0404, 0.606], ["O", "2i", 0.3815, 0.7508, 0.5499], ["O", "2i", 0.3882, 0.2232, 0.3005], ["O", "2i", 0.3917, 0.7665, 0.0485], ["O", "2i", 0.3964, 0.2241, 0.7948]], "relaxed_in": "r²SCAN", "starting_structure": "a calculated one from the Alexandria database"}, "ground_state": {"method": "r²SCAN", "program": "dft", "energy_above_hull_meV_per_atom": 18, "magnetic_order": "ferrimagnetic", "kind_of_order_is_decided_in_this_method": false}, "notes_on_the_results": {"notes": ["At Ru1 the calculation gives a contact hyperfine field of +31.2 T, counted as positive along the crystal's net spin moment.", "At Ru2 the calculation gives a contact hyperfine field of −29.6 T, counted as positive along the crystal's net spin moment.", "At Ru3 the calculation gives a contact hyperfine field of −30.4 T, counted as positive along the crystal's net spin moment.", "At Ru4 the calculation gives a contact hyperfine field of −32.4 T, counted as positive along the crystal's net spin moment.", "By Löwdin's projections, Ru1's d orbitals hold 5.95 electrons, and dxy + dx²−y² − (dxz + dyz)/2 − dz² is −0.36, with z along the axis of Vzz; Ru2's d orbitals hold 5.95 electrons, and dxy + dx²−y² − (dxz + dyz)/2 − dz² is −0.30, with z along the axis of Vzz; Ru4's d orbitals hold 5.95 electrons, and dxy + dx²−y² − (dxz + dyz)/2 − dz² is +0.14, with z along the axis of Vzz. These counts move charge from anions to cations, so they compare only between sites with like neighbours, and to about 0.03 electron. A positive imbalance makes Vzz more positive, but uneven p orbitals, which aren't counted, often outweigh it.", "The remaining notes are on the crystal's structure and ground state.", "The crystal's relaxation began in space group R-3c with 28 atoms in the primitive cell, and didn't keep that symmetry.", "The magnetic order is undecided, since the orders that were compared may have ended in different structures or states.", "Without a U, the gap in r²SCAN of a compound with moments on an open d shell can be several times too narrow.", "The ground state leaves out spin–orbit coupling, which is strong on Ru, and can change or remove the moments, and with them the order and any gap."]}, "run_times": {"this_property": ["r²SCAN single point with electric field gradients (56 atoms, 60 k-points, spin-polarised): 4.2 min on 16 vCPUs (Intel Xeon).", "r²SCAN single point (56 atoms, 60 k-points, spin-polarised): 11 min on 16 vCPUs (Intel Xeon).", "Together these used 4.0 vCPU-hours."]}}